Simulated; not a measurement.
{"formula": "VPt6Zn", "space_group": "P4/mmm", "property": "magnetic moments under pressure", "method": {"name": "r²SCAN, from cells of slightly less and more volume with the shape and atoms relaxed, at 0 K", "program": "dft", "known_error": "In our tests of r²SCAN on three strongly magnetic metals, the net moment's fall with pressure was within 12% of the measured one in two of them, but three times too small in YFe₂, and in 29 crystals whose d ln m/d ln V was 1 or more, another meta-GGA found no magnetic order in half, and typically differed by a factor of two in the rest."}, "notes": ["The values leave out spin–orbit coupling.", "The remaining notes are on the crystal's structure and ground state.", "r²SCAN can give a metal moments that are too large, or that the real one lacks, and can choose the wrong order."], "caution": "The crystal's structure or ground state is in some doubt; see the notes after the results.", "structure": {"cell": {"a": 3.895, "c": 7.763}, "sites": [["V", "1a", 0, 0, 0], ["Pt", "1c", 0.5, 0.5, 0], ["Pt", "1d", 0.5, 0.5, 0.5], ["Pt", "4i", 0, 0.5, 0.2458], ["Zn", "1b", 0, 0, 0.5]], "relaxed_in": "r²SCAN", "starting_structure": "a calculated one from the Alexandria database"}, "values": {"log_moment_slope_with_log_volume": 2.17, "hydrostatic_bulk_modulus_GPa": 246}, "ground_state": {"method": "r²SCAN", "program": "dft", "energy_above_hull_meV_per_atom": 0, "magnetic_order": "antiferromagnetic", "kind_of_order_is_decided_in_this_method": false}, "notes_on_the_results": {"notes": ["With 2% less and more volume (steps of 0.02 in ln V), and the shape and atoms relaxed, in the same magnetic order, the pressure changes by +5.18 and −4.65 GPa, which is a bulk modulus of 246 GPa. Each 1% of volume changes a by 0.33% and c by 0.34%.", "The integral of the spin density's size, which is 0.21 μB per atom, changes by −4.32% when squeezed and by +4.38% when stretched, so d ln m/d ln V is 2.17.", "The remaining notes are on the crystal's structure and ground state.", "The magnetic order is undecided, since the lowest states are too close to rank with confidence."]}, "run_times": {"this_property": ["r²SCAN relaxation in a fixed cell, 7 runs (16 atoms, 392 k-points, spin-polarised): from 26 s (2 steps) to 45 s (3 steps) on 16 vCPUs (AMD EPYC), summing to 4.0 min."]}}